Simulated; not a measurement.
{"material": "ScGa on 6H-SiC(0001)", "family": "contacts to silicon carbide", "design": {"semiconductor": "6H-SiC", "face": "(0001)", "contact": "ScGa"}, "name": "ScGa on 6H-SiC(0001)", "semiconductor": "6H-SiC", "semiconductor_face": "(0001)", "contact": "ScGa", "contact_structure": "relaxed from COD 2310243", "contact_space_group": "Cmcm", "spin": "none, so any magnetic order is left out", "terminating_element": null, "segregated_element": null, "method": "Periodic cells of alternating semiconductor and contact, each with two interfaces and its own orientation of the contact, which takes the strain. The learned potential PET-MAD chose each cell's endings and arrangement. Our DFT code then relaxed all but the semiconductor's middle in r²SCAN (PAW, 480 eV). A barrier joins r²SCAN's Fermi level to the bulk's HSE06 band edges through the electrostatic potential in that middle, with spin–orbit coupling in the valence edge. It is the named face's, and the interface energy is the mean of that face's and the opposite one's. The interface energy is against the bulk semiconductor and the strained contact, whose strain energy is the learned potential's, at the chemical potentials given, which are in the middle of any range that is left free, and against the pure element for any added atoms. That with no reservoir has each cell at the potentials that favour it least, of those that the two crystals allow. A relaxation has settled once its forces are under 0.12 eV/Å and the next step promises under 0.03 eV, or once they are under 0.35 eV/Å and two steps have gained under 0.03 eV.", "check_against_measurements": {"summary": "This method failed its comparison with measurements on such contacts. Against 8 published barriers of cleanly laid or reacted contacts on bare 6H-SiC, it was 0.39 eV off (root mean square), and 0.18 eV too high on average. Seven more, on oxygen-covered 3C-SiC, were 0.71 eV too low. Over all 15, the difference between two contacts was 0.51 eV off, which is worse than the 0.41 eV of predicting none, and had the right sign in only 12 of 23 pairs that differ by 0.2 eV or more. Most compounds, and interface energies, are unchecked. The calculated gaps are 0.11 to 0.14 eV under the measured ones in Hara's thesis (Kyoto University). So these values are this method's, and aren't known to be a real contact's.", "properties": {}}, "notes": ["on this polar face the barrier is rough, as the potential's slope in the semiconductor's middle is followed in a straight line to the face", "every interface is clean and at 0 K; the search lets the outer 3 to 4 Å of each crystal mix, which for a reactive metal can take up most or all of the contact, as that may be only 11 Å thick", "the search is short and can miss the lowest arrangement, and the barriers have no image lowering or band bending", "the k-mesh is shifted to leave out the zone's centre, so states at a band's very edge aren't sampled; a negative barrier means that the Fermi level lies in the band, and its size is rough", "VASP supplied the band edges' small steps from the k-mesh to the true extrema, and the spin–orbit shift", "the search could add or remove outer atoms, so the element that meets the contact needn't be the one that usually ends this face"], "electron_barrier_eV": 1.02, "hole_barrier_eV": 1.89, "hse06_band_gap_eV": 2.91, "interface_energy_J_per_m2": 1.38, "interface_energy_with_no_reservoir_J_per_m2": 1.84, "values_are": "means over the cells", "cells_without_a_result": 0, "barrier_standard_error_eV": 0.14, "barrier_standard_error_is": "from the 0.27 eV by which such a contact's cells usually scatter", "chemical_potentials_against_the_elements_eV": {"Si": -0.36, "C": -0.36, "Sc": -0.7, "Ga": -0.7}, "cells": [{"contact_face": "(111)", "contact_strains_percent": [0.3, -3.1], "area_angstrom2": 57.4, "formula": "C64Ga17Sc20Si64", "electron_barrier_eV": 0.88, "hole_barrier_eV": 2.03, "interface_energy_J_per_m2": 1.37, "rough_electron_barrier_at_the_opposite_face_eV": 0.93, "k_mesh": [6, 4, 1], "largest_force_eV_per_angstrom": 0.075, "relaxation_settled": true, "thickest_mixed_layer_angstrom": 0.3, "contact_atoms": 37, "contact_atoms_over_3.6_angstrom_from_the_semiconductors": 20, "structure_from_the_learned_potential": {"lattice_angstrom": [[0.0, 5.329, 0.0], [-10.768, -2.664, 0.0], [-1.911, 0.183, 35.579]], "species": ["Sc", "Sc", "Ga", "Ga", "Ga", "Ga", "Sc", "Si", "Sc", "Sc", "Sc", "Sc", "C", "C", "C", "C", "C", "C", "C", "Si", "Si", "Si", "Si", "Si", "Si", "Si", "C", "C", "C", "C", "C", "C", "C", "Si", "Si", "Si", "Si", "Si", "Si", "Si", "C", "C", "C", "C", "C", "C", "C", "Si", "Si", "Si", "Si", "Si", "Si", "Si", "C", "C", "C", "C", "C", "C", "C", "Si", "Si", "Si", "Si", "Si", "Si", "Si", "C", "C", "C", "C", "C", "C", "C", "Si", "Si", "Si", "Si", "Si", "Si", "Si", "C", "C", "C", "C", "C", "C", "C", "Si", "Si", "Si", "Si", "Si", "Si", "Si", "C", "C", "C", "C", "C", "C", "C", "Si", "Si", "Si", "Si", "Si", "Si", "Si", "C", "C", "C", "C", "C", "C", "C", "Si", "Si", "Si", "Si", "Si", "Si", "Si", "C", "C", "C", "C", "C", "C", "C", "Si", "Si", "Si", "Si", "Si", "Si", "Si", "C", "Sc", "Sc", "Ga", "Ga", "Sc", "Ga", "Sc", "Sc", "Ga", "Ga", "Sc", "Sc", "Ga", "Ga", "Ga", "Ga", "Sc", "Sc", "Sc", "Sc", "Ga", "Ga", "Ga", "Ga", "Sc", "Sc"], "cartesian_positions_angstrom": [[-2.293, 4.306, -14.934], [-7.773, 0.1, -14.89], [-5.118, -1.159, -14.481], [-10.59, 0.438, -14.347], [-8.206, 2.584, -13.366], [-3.654, 2.39, -13.445], [-6.038, 1.252, -12.326], [-6.451, 3.927, -12.301], [-10.751, 2.623, -12.14], [-3.352, -0.128, -12.084], [-8.976, -0.078, -12.012], [-1.506, 2.671, -12.02], [-1.558, 0.908, -10.494], [-10.74, 0.921, -10.473], [-9.261, -1.75, -10.409], [-4.652, 0.834, -10.401], [-3.049, 3.59, -10.403], [-7.661, 0.857, -10.382], [-6.152, 3.485, -10.392], [-9.175, 1.812, -9.782], [-3.14, 1.804, -9.807], [-0.0, 1.799, -9.753], [-1.538, 4.481, -9.752], [-4.628, -0.928, -9.744], [-7.68, -0.92, -9.739], [-6.162, 1.717, -9.696], [-3.078, 1.776, -7.899], [-9.231, 1.781, -7.883], [-0.014, 1.79, -7.876], [-1.526, 4.456, -7.873], [-4.616, -0.904, -7.861], [-7.695, -0.903, -7.856], [-6.151, 1.768, -7.834], [-1.549, 2.672, -7.245], [-10.763, -2.656, -7.238], [-3.078, 0.005, -7.245], [-9.232, 0.006, -7.242], [-4.608, 2.656, -7.222], [-7.696, 2.657, -7.218], [-6.154, -0.016, -7.219], [-9.232, 0.001, -5.351], [-6.154, -0.005, -5.336], [-7.694, 2.661, -5.336], [-3.077, 0.002, -5.352], [-4.613, 2.661, -5.338], [0.002, 0.004, -5.35], [-1.543, 2.667, -5.354], [-0.002, 1.779, -4.72], [-7.695, -0.89, -4.715], [-9.232, 1.776, -4.715], [-4.613, -0.89, -4.716], [-6.153, 1.774, -4.713], [-1.538, 4.443, -4.721], [-3.076, 1.776, -4.716], [0.0, 1.776, -2.831], [-7.692, -0.888, -2.831], [-9.23, 1.776, -2.831], [-4.615, -0.888, -2.831], [-6.153, 1.776, -2.831], [-1.538, 4.441, -2.831], [-3.077, 1.776, -2.831], [-1.538, 0.888, -2.204], [-9.23, -1.776, -2.204], [0.0, 3.553, -2.204], [-6.153, 3.553, -2.204], [-7.692, 0.888, -2.204], [-3.077, 3.553, -2.204], [-4.615, 0.888, -2.204], [-1.538, 0.888, -0.317], [-9.23, -1.776, -0.317], [0.0, 3.553, -0.317], [-6.153, 3.553, -0.317], [-7.692, 0.888, -0.317], [-3.077, 3.553, -0.317], [-4.615, 0.888, -0.317], [-9.23, 0.0, 0.314], [-6.153, 0.0, 0.314], [-7.692, 2.664, 0.314], [-3.077, 0.0, 0.314], [-4.615, 2.664, 0.314], [0.0, 0.0, 0.314], [-1.538, 2.664, 0.314], [-9.23, 0.0, 2.206], [-6.153, 0.0, 2.206], [-7.692, 2.664, 2.206], [-3.077, 0.0, 2.206], [-4.615, 2.664, 2.206], [0.0, 0.0, 2.206], [-1.538, 2.664, 2.206], [-1.538, 0.888, 2.831], [-9.23, -1.776, 2.831], [0.0, 3.553, 2.831], [-6.153, 3.553, 2.831], [-7.692, 0.888, 2.831], [-3.077, 3.553, 2.831], [-4.615, 0.888, 2.831], [-1.534, 0.886, 4.725], [-9.232, -1.777, 4.73], [0.003, 3.554, 4.726], [-6.158, 3.559, 4.724], [-7.693, 0.887, 4.721], [-3.076, 3.551, 4.719], [-4.617, 0.893, 4.717], [0.001, 1.781, 5.354], [-7.698, -0.886, 5.354], [-9.224, 1.775, 5.352], [-4.614, -0.882, 5.336], [-6.159, 1.78, 5.337], [-1.54, 4.435, 5.345], [-3.074, 1.772, 5.341], [-4.612, -0.877, 7.221], [-6.161, 1.781, 7.225], [-3.075, 1.765, 7.232], [-1.541, 4.423, 7.238], [-9.216, 1.78, 7.257], [-10.773, -0.881, 7.258], [-7.699, -0.879, 7.263], [-4.616, 2.671, 7.811], [-0.006, 5.321, 7.839], [-6.147, 0.008, 7.856], [-3.067, -0.013, 7.871], [-7.675, 2.679, 7.884], [-1.558, 2.654, 7.885], [-9.237, 0.011, 7.897], [-4.623, 2.676, 9.67], [-0.013, 5.311, 9.702], [-6.133, 0.013, 9.748], [-3.047, -0.046, 9.782], [-7.649, 2.706, 9.825], [-1.592, 2.637, 9.826], [-9.25, 0.031, 9.84], [-3.185, 1.723, 10.347], [-0.041, 1.717, 10.352], [-6.085, 1.767, 10.367], [-9.228, 1.877, 10.372], [-4.6, -0.908, 10.375], [-7.657, -0.819, 10.461], [-1.486, 4.408, 10.498], [-1.094, 4.27, 12.338], [-9.438, 0.176, 12.403], [-1.762, 2.135, 12.634], [-4.699, 1.676, 12.6], [-10.291, -2.416, 12.654], [-7.43, 2.842, 12.621], [-4.582, 4.23, 12.783], [-1.262, 4.457, 14.569], [-6.651, 0.328, 14.666], [-3.853, 0.336, 14.701], [-9.159, 1.561, 14.691], [-4.558, 2.998, 15.306], [-9.908, -1.066, 15.383], [-1.966, 1.848, 15.486], [-7.371, 3.102, 15.459], [-1.068, 0.312, 17.292], [-6.4, 1.607, 17.191], [-9.249, 1.738, 17.463], [-3.859, 0.475, 17.54], [-1.824, 3.084, 18.208], [-7.24, -1.006, 18.039], [-10.047, -0.85, 18.196], [-4.661, 3.184, 18.202], [-8.992, 2.928, 19.958], [-3.706, 1.798, 20.31], [-6.563, 1.556, 19.877], [-1.136, 0.602, 20.154]]}, "structure_relaxed_in_r2scan": {"lattice_angstrom": [[0.0, 5.329, 0.0], [-10.768, -2.664, 0.0], [-1.932, 0.336, 35.584]], "species": ["Sc", "Sc", "Ga", "Ga", "Ga", "Ga", "Sc", "Si", "Sc", "Sc", "Sc", "Sc", "C", "C", "C", "C", "C", "C", "C", "Si", "Si", "Si", "Si", "Si", "Si", "Si", "C", "C", "C", "C", "C", "C", "C", "Si", "Si", "Si", "Si", "Si", "Si", "Si", "C", "C", "C", "C", "C", "C", "C", "Si", "Si", "Si", "Si", "Si", "Si", "Si", "C", "C", "C", "C", "C", "C", "C", "Si", "Si", "Si", "Si", "Si", "Si", "Si", "C", "C", "C", "C", "C", "C", "C", "Si", "Si", "Si", "Si", "Si", "Si", "Si", "C", "C", "C", "C", "C", "C", "C", "Si", "Si", "Si", "Si", "Si", "Si", "Si", "C", "C", "C", "C", "C", "C", "C", "Si", "Si", "Si", "Si", "Si", "Si", "Si", "C", "C", "C", "C", "C", "C", "C", "Si", "Si", "Si", "Si", "Si", "Si", "Si", "C", "C", "C", "C", "C", "C", "C", "Si", "Si", "Si", "Si", "Si", "Si", "Si", "C", "Sc", "Sc", "Ga", "Ga", "Sc", "Ga", "Sc", "Sc", "Ga", "Ga", "Sc", "Sc", "Ga", "Ga", "Ga", "Ga", "Sc", "Sc", "Sc", "Sc", "Ga", "Ga", "Ga", "Ga", "Sc", "Sc"], "cartesian_positions_angstrom": [[-2.285, 4.135, -15.015], [-7.789, -0.044, -14.929], [-5.107, -1.276, -14.465], [-10.594, 0.194, -14.306], [-8.198, 2.526, -13.386], [-3.618, 2.3, -13.483], [-6.003, 1.298, -12.345], [-6.49, 3.949, -12.327], [-10.745, 2.634, -12.166], [-3.33, -0.174, -12.147], [-8.979, -0.036, -11.996], [-1.513, 2.703, -11.978], [-1.551, 0.921, -10.489], [-10.737, 0.933, -10.461], [-9.26, -1.739, -10.411], [-4.646, 0.845, -10.402], [-3.056, 3.591, -10.395], [-7.67, 0.874, -10.357], [-6.158, 3.507, -10.399], [-9.177, 1.824, -9.772], [-3.137, 1.8, -9.812], [0.004, 1.804, -9.76], [-1.542, 4.491, -9.767], [-4.628, -0.913, -9.754], [-7.676, -0.908, -9.738], [-6.158, 1.734, -9.707], [-3.078, 1.782, -7.899], [-9.232, 1.791, -7.875], [-0.012, 1.798, -7.877], [-1.526, 4.463, -7.879], [-4.619, -0.896, -7.862], [-7.694, -0.896, -7.853], [-6.15, 1.778, -7.839], [-1.549, 2.679, -7.253], [-10.765, -2.649, -7.24], [-3.079, 0.01, -7.253], [-9.232, 0.013, -7.244], [-4.609, 2.665, -7.231], [-7.693, 2.664, -7.222], [-6.152, -0.006, -7.226], [-9.233, 0.006, -5.349], [-6.154, -0.001, -5.338], [-7.693, 2.665, -5.335], [-3.076, 0.006, -5.354], [-4.612, 2.665, -5.34], [0.001, 0.009, -5.347], [-1.542, 2.673, -5.354], [-0.003, 1.784, -4.721], [-7.694, -0.886, -4.716], [-9.232, 1.78, -4.716], [-4.612, -0.886, -4.719], [-6.152, 1.777, -4.715], [-1.54, 4.447, -4.723], [-3.076, 1.78, -4.719], [0.0, 1.776, -2.831], [-7.692, -0.888, -2.831], [-9.23, 1.776, -2.831], [-4.615, -0.888, -2.831], [-6.153, 1.776, -2.831], [-1.538, 4.441, -2.831], [-3.077, 1.776, -2.831], [-1.538, 0.888, -2.204], [-9.23, -1.776, -2.204], [0.0, 3.553, -2.204], [-6.153, 3.553, -2.204], [-7.692, 0.888, -2.204], [-3.077, 3.553, -2.204], [-4.615, 0.888, -2.204], [-1.538, 0.888, -0.317], [-9.23, -1.776, -0.317], [0.0, 3.553, -0.317], [-6.153, 3.553, -0.317], [-7.692, 0.888, -0.317], [-3.077, 3.553, -0.317], [-4.615, 0.888, -0.317], [-9.23, 0.0, 0.314], [-6.153, 0.0, 0.314], [-7.692, 2.664, 0.314], [-3.077, 0.0, 0.314], [-4.615, 2.664, 0.314], [0.0, 0.0, 0.314], [-1.538, 2.664, 0.314], [-9.23, 0.0, 2.206], [-6.153, 0.0, 2.206], [-7.692, 2.664, 2.206], [-3.077, 0.0, 2.206], [-4.615, 2.664, 2.206], [0.0, 0.0, 2.206], [-1.538, 2.664, 2.206], [-1.538, 0.888, 2.831], [-9.23, -1.776, 2.831], [0.0, 3.553, 2.831], [-6.153, 3.553, 2.831], [-7.692, 0.888, 2.831], [-3.077, 3.553, 2.831], [-4.615, 0.888, 2.831], [-1.534, 0.885, 4.721], [-9.23, -1.776, 4.727], [0.004, 3.553, 4.723], [-6.156, 3.557, 4.721], [-7.693, 0.887, 4.718], [-3.076, 3.55, 4.716], [-4.615, 0.892, 4.713], [0.002, 1.78, 5.352], [-7.696, -0.886, 5.355], [-9.222, 1.776, 5.353], [-4.613, -0.881, 5.337], [-6.158, 1.778, 5.337], [-1.539, 4.434, 5.344], [-3.073, 1.77, 5.341], [-4.61, -0.878, 7.218], [-6.159, 1.78, 7.22], [-3.074, 1.761, 7.227], [-1.538, 4.425, 7.232], [-9.214, 1.779, 7.254], [-10.771, -0.883, 7.251], [-7.698, -0.878, 7.259], [-4.615, 2.669, 7.814], [-0.003, 5.321, 7.844], [-6.146, 0.007, 7.862], [-3.063, -0.017, 7.879], [-7.672, 2.68, 7.886], [-1.556, 2.653, 7.878], [-9.237, 0.009, 7.903], [-4.624, 2.676, 9.666], [-0.002, 5.31, 9.702], [-6.132, 0.01, 9.748], [-3.039, -0.044, 9.791], [-7.64, 2.706, 9.822], [-1.584, 2.637, 9.805], [-9.252, 0.032, 9.842], [-3.18, 1.736, 10.353], [-0.046, 1.718, 10.359], [-6.076, 1.758, 10.379], [-9.212, 1.876, 10.38], [-4.601, -0.91, 10.386], [-7.658, -0.817, 10.481], [-1.468, 4.402, 10.505], [-1.03, 4.225, 12.337], [-9.507, 0.202, 12.407], [-1.783, 2.153, 12.645], [-4.709, 1.693, 12.63], [-10.297, -2.389, 12.716], [-7.451, 2.838, 12.641], [-4.701, 4.246, 12.794], [-1.284, 4.453, 14.572], [-6.666, 0.299, 14.681], [-3.848, 0.34, 14.706], [-9.174, 1.54, 14.712], [-4.582, 2.998, 15.271], [-9.922, -1.065, 15.388], [-1.997, 1.865, 15.516], [-7.398, 3.098, 15.471], [-1.062, 0.298, 17.256], [-6.39, 1.607, 17.185], [-9.241, 1.72, 17.465], [-3.872, 0.438, 17.525], [-1.794, 3.096, 18.258], [-7.226, -0.99, 18.049], [-10.051, -0.865, 18.192], [-4.639, 3.153, 18.177], [-8.996, 2.911, 19.949], [-3.708, 1.776, 20.323], [-6.561, 1.574, 19.866], [-1.146, 0.506, 20.127]]}}, {"contact_face": "(001)", "contact_strains_percent": [2.8, -3.1], "area_angstrom2": 41.0, "formula": "C45Ga11Sc15Si48", "electron_barrier_eV": 1.34, "hole_barrier_eV": 1.57, "interface_energy_J_per_m2": 1.4, "rough_electron_barrier_at_the_opposite_face_eV": 1.14, "k_mesh": [6, 4, 1], "largest_force_eV_per_angstrom": 0.084, "relaxation_settled": true, "thickest_mixed_layer_angstrom": 0.7, "contact_atoms": 26, "contact_atoms_over_3.6_angstrom_from_the_semiconductors": 14, "structure_from_the_learned_potential": {"lattice_angstrom": [[0.0, 5.329, 0.0], [-7.692, -2.664, 0.0], [-2.654, -2.572, 36.897]], "species": ["Sc", "Sc", "Ga", "Ga", "Sc", "Si", "Sc", "Sc", "C", "C", "C", "C", "C", "Si", "Si", "Si", "Si", "Si", "C", "C", "C", "C", "C", "Si", "Si", "Si", "Si", "Si", "C", "C", "C", "C", "C", "Si", "Si", "Si", "Si", "Si", "C", "C", "C", "C", "C", "Si", "Si", "Si", "Si", "Si", "C", "C", "C", "C", "C", "Si", "Si", "Si", "Si", "Si", "C", "C", "C", "C", "C", "Si", "Si", "Si", "Si", "Si", "C", "C", "C", "C", "C", "Si", "Si", "Si", "Si", "Si", "C", "C", "C", "C", "C", "Si", "Si", "Si", "Si", "Si", "C", "C", "C", "C", "C", "Si", "Si", "Si", "Si", "Si", "Si", "Sc", "Ga", "Si", "Sc", "Ga", "Ga", "Sc", "Sc", "Ga", "Ga", "Sc", "Sc", "Ga", "Ga", "Sc", "Sc", "Ga", "Ga", "Sc", "Sc"], "cartesian_positions_angstrom": [[-6.532, 2.319, -14.415], [-2.663, 3.684, -14.342], [-7.595, -0.43, -14.329], [-3.902, 1.009, -14.073], [-1.576, 0.98, -12.546], [-0.485, 3.782, -12.453], [-5.839, -0.078, -12.167], [-4.47, 2.636, -11.788], [-0.015, 3.525, -10.499], [-6.099, -1.733, -10.444], [-4.632, 0.914, -10.385], [-1.54, 0.857, -10.354], [-3.099, 3.516, -10.321], [-0.005, 1.741, -9.814], [-1.569, 4.417, -9.806], [-6.201, 1.814, -9.782], [-3.034, 1.734, -9.703], [-4.58, -0.846, -9.699], [-7.682, -0.881, -7.902], [-6.169, 1.785, -7.89], [-1.532, 4.426, -7.886], [-4.616, -0.88, -7.832], [-3.081, 1.764, -7.831], [-0.011, 0.007, -7.25], [-1.53, 2.663, -7.24], [-6.163, 0.008, -7.24], [-4.622, 2.661, -7.233], [-3.063, -0.012, -7.218], [-6.158, 0.005, -5.348], [-3.073, -0.006, -5.334], [-4.621, 2.661, -5.344], [-0.002, 0.004, -5.353], [-1.536, 2.663, -5.346], [-0.001, 1.777, -4.719], [-4.618, -0.889, -4.72], [-6.158, 1.778, -4.719], [-1.534, 4.438, -4.717], [-3.076, 1.775, -4.72], [0.0, 1.776, -2.831], [-4.615, -0.888, -2.831], [-6.153, 1.776, -2.831], [-1.538, 4.441, -2.831], [-3.077, 1.776, -2.831], [-1.538, 0.888, -2.204], [-6.153, -1.776, -2.204], [0.0, 3.553, -2.204], [-3.077, 3.553, -2.204], [-4.615, 0.888, -2.204], [-1.538, 0.888, -0.317], [-6.153, -1.776, -0.317], [0.0, 3.553, -0.317], [-3.077, 3.553, -0.317], [-4.615, 0.888, -0.317], [-6.153, 0.0, 0.314], [-3.077, 0.0, 0.314], [-4.615, 2.664, 0.314], [0.0, 0.0, 0.314], [-1.538, 2.664, 0.314], [-6.153, 0.0, 2.206], [-3.077, 0.0, 2.206], [-4.615, 2.664, 2.206], [0.0, 0.0, 2.206], [-1.538, 2.664, 2.206], [-1.538, 0.888, 2.831], [-6.153, -1.776, 2.831], [0.0, 3.553, 2.831], [-3.077, 3.553, 2.831], [-4.615, 0.888, 2.831], [-1.541, 0.884, 4.722], [-6.156, -1.773, 4.721], [0.0, 3.551, 4.728], [-3.072, 3.556, 4.721], [-4.616, 0.895, 4.722], [-0.007, 1.77, 5.346], [-4.612, -0.885, 5.334], [-6.157, 1.784, 5.349], [-1.534, 4.44, 5.356], [-3.074, 1.78, 5.344], [-4.61, -0.883, 7.214], [-0.013, 1.763, 7.243], [-3.069, 1.782, 7.236], [-1.53, 4.44, 7.262], [-6.157, 1.787, 7.25], [-6.16, -0.01, 7.82], [-3.076, 0.006, 7.858], [-4.601, 2.677, 7.847], [-1.536, 2.664, 7.891], [-7.696, 2.664, 7.906], [-6.161, -0.018, 9.679], [-3.073, 0.009, 9.742], [-1.525, 2.665, 9.809], [-4.583, 2.688, 9.745], [-7.684, 2.659, 9.884], [-4.624, -0.834, 10.369], [-6.087, 1.744, 10.309], [-3.067, 1.765, 10.416], [-7.658, -0.857, 10.437], [-1.592, 4.43, 10.493], [-5.417, 0.976, 12.417], [-4.387, 3.719, 13.084], [-2.921, 1.338, 12.908], [-7.355, -0.358, 12.897], [-0.315, 4.992, 12.879], [-2.542, 5.016, 14.827], [-6.514, 3.628, 14.923], [-5.296, 1.071, 15.042], [-1.478, 2.427, 15.01], [-3.162, 1.168, 16.857], [-7.059, -0.159, 16.862], [-4.307, 3.804, 16.791], [-0.506, 5.108, 16.879], [-2.6, 4.951, 18.798], [-6.423, 3.625, 18.748], [-1.454, 2.366, 18.797], [-5.297, 1.017, 18.754], [-3.217, 1.19, 20.679], [-7.018, -0.17, 20.7], [-4.389, 3.785, 20.734], [-0.419, 5.136, 20.705]]}, "structure_relaxed_in_r2scan": {"lattice_angstrom": [[0.0, 5.329, 0.0], [-7.692, -2.664, 0.0], [-2.685, -2.517, 36.91]], "species": ["Sc", "Sc", "Ga", "Ga", "Sc", "Si", "Sc", "Sc", "C", "C", "C", "C", "C", "Si", "Si", "Si", "Si", "Si", "C", "C", "C", "C", "C", "Si", "Si", "Si", "Si", "Si", "C", "C", "C", "C", "C", "Si", "Si", "Si", "Si", "Si", "C", "C", "C", "C", "C", "Si", "Si", "Si", "Si", "Si", "C", "C", "C", "C", "C", "Si", "Si", "Si", "Si", "Si", "C", "C", "C", "C", "C", "Si", "Si", "Si", "Si", "Si", "C", "C", "C", "C", "C", "Si", "Si", "Si", "Si", "Si", "C", "C", "C", "C", "C", "Si", "Si", "Si", "Si", "Si", "C", "C", "C", "C", "C", "Si", "Si", "Si", "Si", "Si", "Si", "Sc", "Ga", "Si", "Sc", "Ga", "Ga", "Sc", "Sc", "Ga", "Ga", "Sc", "Sc", "Ga", "Ga", "Sc", "Sc", "Ga", "Ga", "Sc", "Sc"], "cartesian_positions_angstrom": [[-6.521, 2.346, -14.432], [-2.647, 3.691, -14.364], [-7.621, -0.404, -14.306], [-3.912, 1.035, -14.069], [-1.602, 0.998, -12.56], [-0.455, 3.838, -12.434], [-5.85, -0.085, -12.144], [-4.458, 2.627, -11.779], [-0.01, 3.526, -10.487], [-6.102, -1.743, -10.458], [-4.627, 0.905, -10.393], [-1.539, 0.861, -10.352], [-3.101, 3.522, -10.337], [-0.009, 1.744, -9.813], [-1.566, 4.423, -9.806], [-6.194, 1.806, -9.779], [-3.025, 1.742, -9.704], [-4.58, -0.858, -9.702], [-7.68, -0.884, -7.898], [-6.167, 1.784, -7.889], [-1.532, 4.426, -7.886], [-4.618, -0.88, -7.836], [-3.08, 1.764, -7.835], [-0.01, 0.005, -7.25], [-1.528, 2.663, -7.241], [-6.163, 0.005, -7.238], [-4.62, 2.662, -7.233], [-3.063, -0.012, -7.222], [-6.156, 0.005, -5.346], [-3.073, -0.007, -5.336], [-4.62, 2.662, -5.344], [-0.001, 0.003, -5.352], [-1.535, 2.662, -5.347], [-0.0, 1.776, -4.717], [-4.617, -0.888, -4.718], [-6.157, 1.778, -4.717], [-1.534, 4.438, -4.716], [-3.075, 1.774, -4.718], [0.0, 1.776, -2.831], [-4.615, -0.888, -2.831], [-6.153, 1.776, -2.831], [-1.538, 4.441, -2.831], [-3.077, 1.776, -2.831], [-1.538, 0.888, -2.204], [-6.153, -1.776, -2.204], [0.0, 3.553, -2.204], [-3.077, 3.553, -2.204], [-4.615, 0.888, -2.204], [-1.538, 0.888, -0.317], [-6.153, -1.776, -0.317], [0.0, 3.553, -0.317], [-3.077, 3.553, -0.317], [-4.615, 0.888, -0.317], [-6.153, 0.0, 0.314], [-3.077, 0.0, 0.314], [-4.615, 2.664, 0.314], [0.0, 0.0, 0.314], [-1.538, 2.664, 0.314], [-6.153, 0.0, 2.206], [-3.077, 0.0, 2.206], [-4.615, 2.664, 2.206], [0.0, 0.0, 2.206], [-1.538, 2.664, 2.206], [-1.538, 0.888, 2.831], [-6.153, -1.776, 2.831], [0.0, 3.553, 2.831], [-3.077, 3.553, 2.831], [-4.615, 0.888, 2.831], [-1.535, 0.875, 4.718], [-6.151, -1.783, 4.717], [0.004, 3.542, 4.722], [-3.069, 3.545, 4.718], [-4.611, 0.884, 4.719], [-0.001, 1.761, 5.347], [-4.608, -0.896, 5.336], [-6.152, 1.771, 5.346], [-1.53, 4.429, 5.355], [-3.067, 1.768, 5.345], [-4.603, -0.904, 7.213], [-0.002, 1.751, 7.24], [-3.059, 1.762, 7.231], [-1.526, 4.422, 7.256], [-6.148, 1.763, 7.24], [-6.146, -0.031, 7.834], [-3.071, -0.017, 7.867], [-4.592, 2.653, 7.846], [-1.529, 2.646, 7.892], [-7.686, 2.647, 7.893], [-6.144, -0.038, 9.699], [-3.072, -0.023, 9.746], [-1.522, 2.638, 9.812], [-4.574, 2.65, 9.731], [-7.671, 2.645, 9.856], [-4.611, -0.89, 10.428], [-6.086, 1.729, 10.297], [-3.059, 1.728, 10.402], [-7.651, -0.875, 10.412], [-1.58, 4.411, 10.506], [-5.515, 1.148, 12.494], [-4.444, 3.838, 13.127], [-3.041, 1.389, 12.924], [-7.371, -0.28, 12.892], [-0.394, 5.075, 12.92], [-2.59, 5.098, 14.87], [-6.568, 3.712, 14.95], [-5.322, 1.144, 15.077], [-1.506, 2.477, 15.026], [-3.179, 1.241, 16.886], [-7.085, -0.077, 16.895], [-4.338, 3.871, 16.786], [-0.538, 5.168, 16.881], [-2.642, 5.016, 18.817], [-6.468, 3.68, 18.759], [-1.474, 2.455, 18.814], [-5.331, 1.104, 18.771], [-3.229, 1.267, 20.694], [-7.022, -0.105, 20.704], [-4.417, 3.845, 20.751], [-0.443, 5.189, 20.764]]}}, {"contact_face": "(111)", "contact_strains_percent": [2.1, -4.9], "area_angstrom2": 57.4, "formula": "C63Ga16Sc21Si64", "electron_barrier_eV": 0.83, "hole_barrier_eV": 2.08, "interface_energy_J_per_m2": 1.27, "rough_electron_barrier_at_the_opposite_face_eV": 0.83, "k_mesh": [6, 4, 1], "largest_force_eV_per_angstrom": 0.094, "relaxation_settled": true, "thickest_mixed_layer_angstrom": 0.0, "contact_atoms": 37, "contact_atoms_over_3.6_angstrom_from_the_semiconductors": 22, "structure_from_the_learned_potential": {"lattice_angstrom": [[0.0, 5.329, 0.0], [-10.768, -2.664, 0.0], [-1.378, 2.142, 35.465]], "species": ["Sc", "Sc", "Ga", "Ga", "Ga", "Sc", "Sc", "Sc", "Sc", "Sc", "C", "C", "C", "C", "C", "C", "C", "Si", "Si", "Si", "Si", "Si", "Si", "Si", "C", "C", "C", "C", "C", "C", "C", "Si", "Si", "Si", "Si", "Si", "Si", "Si", "C", "C", "C", "C", "C", "C", "C", "Si", "Si", "Si", "Si", "Si", "Si", "Si", "C", "C", "C", "C", "C", "C", "C", "Si", "Si", "Si", "Si", "Si", "Si", "Si", "C", "C", "C", "C", "C", "C", "C", "Si", "Si", "Si", "Si", "Si", "Si", "Si", "C", "C", "C", "C", "C", "C", "C", "Si", "Si", "Si", "Si", "Si", "Si", "Si", "C", "C", "C", "C", "C", "C", "C", "Si", "Si", "Si", "Si", "Si", "Si", "Si", "C", "C", "C", "C", "C", "C", "C", "Si", "Si", "Si", "Si", "Si", "Si", "Si", "C", "C", "C", "C", "C", "C", "C", "Si", "Si", "Si", "Si", "Si", "Si", "Si", "Si", "Sc", "Ga", "Sc", "Sc", "Ga", "Sc", "Ga", "Ga", "Ga", "Sc", "Sc", "Sc", "Sc", "Ga", "Ga", "Ga", "Ga", "Sc", "Sc", "Sc", "Sc", "Ga", "Ga", "Ga", "Ga", "Sc", "Sc"], "cartesian_positions_angstrom": [[-1.697, 4.124, -14.799], [-7.189, 2.892, -14.43], [-7.677, 0.186, -14.245], [-2.43, 1.474, -14.234], [-3.417, -0.383, -12.872], [-0.112, 0.049, -12.118], [-4.532, 2.584, -12.149], [-9.2, -0.006, -12.005], [-1.565, 2.705, -11.908], [-6.128, -0.026, -11.904], [-10.755, 0.93, -10.456], [-9.256, -1.754, -10.447], [-6.107, 3.56, -10.432], [-7.696, 0.846, -10.42], [-1.523, 0.912, -10.407], [-4.653, 0.91, -10.396], [-3.068, 3.487, -10.366], [-9.194, 1.813, -9.791], [-1.566, 4.475, -9.759], [-6.19, 1.807, -9.756], [-4.561, -0.886, -9.753], [-7.689, -0.943, -9.756], [-3.098, 1.722, -9.727], [-10.763, -0.875, -9.719], [-9.23, 1.782, -7.892], [-1.537, 4.44, -7.874], [-7.691, -0.899, -7.873], [-4.611, -0.89, -7.865], [-6.166, 1.779, -7.867], [-10.767, -0.875, -7.852], [-3.08, 1.761, -7.846], [-6.153, -0.001, -7.242], [-10.766, -2.664, -7.239], [-9.223, 0.007, -7.238], [-4.621, 2.66, -7.231], [-1.545, 2.665, -7.228], [-7.697, 2.662, -7.227], [-3.078, -0.008, -7.217], [-9.228, 0.004, -5.35], [-6.155, -0.001, -5.351], [-7.696, 2.664, -5.344], [-3.077, -0.004, -5.338], [-4.619, 2.663, -5.345], [-0.0, -0.0, -5.351], [-1.54, 2.666, -5.344], [0.001, 1.777, -4.72], [-7.692, -0.887, -4.718], [-9.231, 1.777, -4.715], [-4.618, -0.89, -4.716], [-6.155, 1.774, -4.717], [-1.538, 4.44, -4.714], [-3.079, 1.776, -4.716], [0.0, 1.776, -2.831], [-7.692, -0.888, -2.831], [-9.23, 1.776, -2.831], [-4.615, -0.888, -2.831], [-6.153, 1.776, -2.831], [-1.538, 4.441, -2.831], [-3.077, 1.776, -2.831], [-1.538, 0.888, -2.204], [-9.23, -1.776, -2.204], [0.0, 3.553, -2.204], [-6.153, 3.553, -2.204], [-7.692, 0.888, -2.204], [-3.077, 3.553, -2.204], [-4.615, 0.888, -2.204], [-1.538, 0.888, -0.317], [-9.23, -1.776, -0.317], [0.0, 3.553, -0.317], [-6.153, 3.553, -0.317], [-7.692, 0.888, -0.317], [-3.077, 3.553, -0.317], [-4.615, 0.888, -0.317], [-9.23, 0.0, 0.314], [-6.153, 0.0, 0.314], [-7.692, 2.664, 0.314], [-3.077, 0.0, 0.314], [-4.615, 2.664, 0.314], [0.0, 0.0, 0.314], [-1.538, 2.664, 0.314], [-9.23, 0.0, 2.206], [-6.153, 0.0, 2.206], [-7.692, 2.664, 2.206], [-3.077, 0.0, 2.206], [-4.615, 2.664, 2.206], [0.0, 0.0, 2.206], [-1.538, 2.664, 2.206], [-1.538, 0.888, 2.831], [-9.23, -1.776, 2.831], [0.0, 3.553, 2.831], [-6.153, 3.553, 2.831], [-7.692, 0.888, 2.831], [-3.077, 3.553, 2.831], [-4.615, 0.888, 2.831], [-1.534, 0.892, 4.726], [-9.231, -1.784, 4.729], [-0.004, 3.548, 4.733], [-6.154, 3.559, 4.72], [-7.699, 0.887, 4.724], [-3.073, 3.558, 4.723], [-4.612, 0.893, 4.713], [0.008, 1.77, 5.356], [-7.696, -0.889, 5.347], [-9.238, 1.766, 5.36], [-4.612, -0.88, 5.334], [-6.155, 1.777, 5.325], [-1.539, 4.45, 5.351], [-3.076, 1.78, 5.338], [-6.152, 1.774, 7.204], [-4.611, -0.87, 7.226], [-3.075, 1.791, 7.232], [-7.696, -0.896, 7.244], [-1.542, 4.46, 7.259], [-10.75, -0.902, 7.264], [-9.244, 1.754, 7.277], [-4.632, 2.681, 7.823], [-1.52, 2.673, 7.83], [-7.685, 2.645, 7.834], [-6.155, 0.004, 7.84], [-3.089, 0.026, 7.874], [-10.772, 2.66, 7.908], [-9.219, -0.024, 7.918], [-1.503, 2.696, 9.696], [-7.677, 2.611, 9.703], [-4.653, 2.705, 9.708], [-6.157, -0.014, 9.727], [-3.108, 0.073, 9.823], [-0.02, 5.317, 9.87], [-9.211, -0.058, 9.895], [-3.077, 1.927, 10.269], [-7.614, -0.99, 10.393], [-6.152, 1.74, 10.406], [-1.613, 4.43, 10.407], [-4.651, -0.873, 10.423], [-9.207, 1.763, 10.413], [-0.051, 1.778, 10.498], [-2.741, 3.219, 12.413], [-3.274, 0.502, 12.53], [-8.159, 2.729, 12.574], [-8.82, -0.013, 12.606], [-0.139, 4.847, 12.891], [-6.117, 1.035, 13.007], [-5.438, 3.635, 13.084], [-0.663, 2.13, 13.058], [-1.852, 0.803, 14.919], [-7.312, -0.413, 14.941], [-2.502, 3.485, 15.12], [-7.921, 2.234, 15.21], [-10.084, -0.492, 15.672], [-4.716, 0.96, 15.528], [-5.305, 3.636, 15.847], [-10.679, 2.169, 15.849], [-6.524, 2.349, 17.608], [-1.167, 3.651, 17.681], [-1.746, 0.99, 17.734], [-7.167, -0.32, 17.806], [-9.353, 2.346, 18.416], [-3.943, 3.666, 18.359], [-4.592, 0.989, 18.395], [-10.02, -0.351, 18.615], [-5.748, -0.219, 20.377], [-0.327, 1.119, 20.821], [-1.024, 3.774, 20.502], [-6.423, 2.458, 20.402]]}, "structure_relaxed_in_r2scan": {"lattice_angstrom": [[0.0, 5.329, 0.0], [-10.768, -2.664, 0.0], [-1.417, 2.138, 35.463]], "species": ["Sc", "Sc", "Ga", "Ga", "Ga", "Sc", "Sc", "Sc", "Sc", "Sc", "C", "C", "C", "C", "C", "C", "C", "Si", "Si", "Si", "Si", "Si", "Si", "Si", "C", "C", "C", "C", "C", "C", "C", "Si", "Si", "Si", "Si", "Si", "Si", "Si", "C", "C", "C", "C", "C", "C", "C", "Si", "Si", "Si", "Si", "Si", "Si", "Si", "C", "C", "C", "C", "C", "C", "C", "Si", "Si", "Si", "Si", "Si", "Si", "Si", "C", "C", "C", "C", "C", "C", "C", "Si", "Si", "Si", "Si", "Si", "Si", "Si", "C", "C", "C", "C", "C", "C", "C", "Si", "Si", "Si", "Si", "Si", "Si", "Si", "C", "C", "C", "C", "C", "C", "C", "Si", "Si", "Si", "Si", "Si", "Si", "Si", "C", "C", "C", "C", "C", "C", "C", "Si", "Si", "Si", "Si", "Si", "Si", "Si", "C", "C", "C", "C", "C", "C", "C", "Si", "Si", "Si", "Si", "Si", "Si", "Si", "Si", "Sc", "Ga", "Sc", "Sc", "Ga", "Sc", "Ga", "Ga", "Ga", "Sc", "Sc", "Sc", "Sc", "Ga", "Ga", "Ga", "Ga", "Sc", "Sc", "Sc", "Sc", "Ga", "Ga", "Ga", "Ga", "Sc", "Sc"], "cartesian_positions_angstrom": [[-1.733, 4.109, -14.775], [-7.183, 2.898, -14.484], [-7.692, 0.184, -14.256], [-2.432, 1.475, -14.235], [-3.388, -0.299, -12.817], [-0.173, 0.074, -12.155], [-4.543, 2.634, -12.223], [-9.226, -0.022, -12.006], [-1.559, 2.708, -11.894], [-6.12, 0.005, -11.896], [-10.762, 0.922, -10.442], [-9.249, -1.762, -10.44], [-6.11, 3.559, -10.458], [-7.696, 0.851, -10.421], [-1.531, 0.904, -10.388], [-4.647, 0.912, -10.394], [-3.066, 3.49, -10.354], [-9.202, 1.813, -9.793], [-1.561, 4.475, -9.747], [-6.183, 1.81, -9.765], [-4.567, -0.892, -9.764], [-7.692, -0.939, -9.769], [-3.099, 1.734, -9.728], [-10.761, -0.887, -9.736], [-9.229, 1.78, -7.89], [-1.536, 4.439, -7.865], [-7.688, -0.899, -7.877], [-4.611, -0.889, -7.871], [-6.165, 1.782, -7.871], [-10.765, -0.876, -7.857], [-3.079, 1.759, -7.844], [-6.152, 0.001, -7.249], [-10.763, -2.664, -7.241], [-9.222, 0.007, -7.245], [-4.619, 2.66, -7.237], [-1.542, 2.662, -7.232], [-7.696, 2.662, -7.233], [-3.078, -0.007, -7.221], [-9.226, 0.003, -5.35], [-6.153, -0.0, -5.352], [-7.694, 2.664, -5.343], [-3.076, -0.006, -5.335], [-4.618, 2.663, -5.344], [0.001, -0.0, -5.348], [-1.539, 2.664, -5.342], [0.002, 1.777, -4.72], [-7.691, -0.887, -4.719], [-9.23, 1.777, -4.717], [-4.617, -0.89, -4.716], [-6.154, 1.775, -4.719], [-1.537, 4.439, -4.715], [-3.078, 1.775, -4.717], [0.0, 1.776, -2.831], [-7.692, -0.888, -2.831], [-9.23, 1.776, -2.831], [-4.615, -0.888, -2.831], [-6.153, 1.776, -2.831], [-1.538, 4.441, -2.831], [-3.077, 1.776, -2.831], [-1.538, 0.888, -2.204], [-9.23, -1.776, -2.204], [0.0, 3.553, -2.204], [-6.153, 3.553, -2.204], [-7.692, 0.888, -2.204], [-3.077, 3.553, -2.204], [-4.615, 0.888, -2.204], [-1.538, 0.888, -0.317], [-9.23, -1.776, -0.317], [0.0, 3.553, -0.317], [-6.153, 3.553, -0.317], [-7.692, 0.888, -0.317], [-3.077, 3.553, -0.317], [-4.615, 0.888, -0.317], [-9.23, 0.0, 0.314], [-6.153, 0.0, 0.314], [-7.692, 2.664, 0.314], [-3.077, 0.0, 0.314], [-4.615, 2.664, 0.314], [0.0, 0.0, 0.314], [-1.538, 2.664, 0.314], [-9.23, 0.0, 2.206], [-6.153, 0.0, 2.206], [-7.692, 2.664, 2.206], [-3.077, 0.0, 2.206], [-4.615, 2.664, 2.206], [0.0, 0.0, 2.206], [-1.538, 2.664, 2.206], [-1.538, 0.888, 2.831], [-9.23, -1.776, 2.831], [0.0, 3.553, 2.831], [-6.153, 3.553, 2.831], [-7.692, 0.888, 2.831], [-3.077, 3.553, 2.831], [-4.615, 0.888, 2.831], [-1.531, 0.892, 4.723], [-9.227, -1.782, 4.724], [-0.0, 3.553, 4.727], [-6.148, 3.558, 4.719], [-7.693, 0.888, 4.718], [-3.07, 3.556, 4.72], [-4.608, 0.893, 4.712], [0.011, 1.776, 5.353], [-7.691, -0.888, 5.345], [-9.231, 1.768, 5.356], [-4.604, -0.88, 5.339], [-6.149, 1.778, 5.329], [-1.537, 4.45, 5.353], [-3.07, 1.779, 5.344], [-6.143, 1.775, 7.202], [-4.597, -0.874, 7.226], [-3.064, 1.788, 7.236], [-7.687, -0.894, 7.235], [-1.537, 4.461, 7.253], [-10.748, -0.887, 7.252], [-9.23, 1.76, 7.259], [-4.619, 2.678, 7.834], [-1.515, 2.681, 7.851], [-7.676, 2.648, 7.842], [-6.142, 0.001, 7.838], [-3.076, 0.024, 7.893], [-10.762, 2.669, 7.89], [-9.21, -0.017, 7.912], [-1.498, 2.709, 9.723], [-7.666, 2.616, 9.712], [-4.63, 2.69, 9.712], [-6.141, -0.008, 9.706], [-3.084, 0.065, 9.848], [0.003, 5.344, 9.8], [-9.199, -0.039, 9.873], [-3.062, 1.921, 10.31], [-7.593, -0.977, 10.403], [-6.136, 1.735, 10.401], [-1.545, 4.457, 10.458], [-4.654, -0.884, 10.437], [-9.219, 1.784, 10.411], [-0.03, 1.781, 10.476], [-2.845, 3.063, 12.537], [-3.238, 0.358, 12.532], [-8.208, 2.678, 12.627], [-8.888, -0.082, 12.559], [-0.143, 4.778, 12.999], [-6.178, 1.01, 12.935], [-5.502, 3.616, 13.069], [-0.699, 2.079, 13.057], [-1.891, 0.808, 14.962], [-7.334, -0.391, 14.919], [-2.558, 3.499, 15.149], [-7.954, 2.25, 15.236], [-10.115, -0.445, 15.691], [-4.748, 0.997, 15.483], [-5.332, 3.668, 15.86], [-10.711, 2.211, 15.914], [-6.53, 2.351, 17.611], [-1.205, 3.635, 17.659], [-1.777, 0.978, 17.794], [-7.192, -0.31, 17.744], [-9.344, 2.365, 18.407], [-3.951, 3.648, 18.392], [-4.62, 0.965, 18.376], [-10.038, -0.323, 18.614], [-5.823, -0.259, 20.318], [-0.384, 1.138, 20.77], [-1.081, 3.797, 20.459], [-6.482, 2.419, 20.42]]}}, {"contact_face": "(001)", "contact_strains_percent": [4.8, 1.4], "area_angstrom2": 65.6, "formula": "C72Ga20Sc22Si74", "electron_barrier_eV": 1.05, "hole_barrier_eV": 1.86, "interface_energy_J_per_m2": 1.49, "rough_electron_barrier_at_the_opposite_face_eV": 1.3, "k_mesh": [4, 4, 1], "largest_force_eV_per_angstrom": 0.053, "relaxation_settled": true, "thickest_mixed_layer_angstrom": 0.0, "contact_atoms": 42, "contact_atoms_over_3.6_angstrom_from_the_semiconductors": 26, "structure_from_the_learned_potential": {"lattice_angstrom": [[-1.538, 7.993, 0.0], [-7.692, -2.664, 0.0], [1.554, -2.667, 36.752]], "species": ["Sc", "Sc", "Sc", "Ga", "Ga", "Ga", "Ga", "Ga", "Sc", "Sc", "Sc", "Sc", "C", "C", "C", "C", "C", "C", "C", "C", "Si", "Si", "Si", "Si", "Si", "Si", "Si", "Si", "C", "C", "C", "C", "C", "C", "C", "C", "Si", "Si", "Si", "Si", "Si", "Si", "Si", "Si", "C", "C", "C", "C", "C", "C", "C", "C", "Si", "Si", "Si", "Si", "Si", "Si", "Si", "Si", "C", "C", "C", "C", "C", "C", "C", "C", "Si", "Si", "Si", "Si", "Si", "Si", "Si", "Si", "C", "C", "C", "C", "C", "C", "C", "C", "Si", "Si", "Si", "Si", "Si", "Si", "Si", "Si", "C", "C", "C", "C", "C", "C", "C", "C", "Si", "Si", "Si", "Si", "Si", "Si", "Si", "Si", "C", "C", "C", "C", "C", "C", "C", "C", "Si", "Si", "Si", "Si", "Si", "Si", "Si", "Si", "C", "C", "C", "C", "C", "C", "C", "C", "Si", "Si", "Si", "Si", "Si", "Si", "Si", "Si", "C", "C", "C", "C", "C", "C", "C", "C", "Si", "Si", "Si", "Si", "Si", "Si", "Si", "Si", "Si", "Si", "Ga", "Ga", "Sc", "Sc", "Ga", "Sc", "Ga", "Ga", "Sc", "Ga", "Sc", "Sc", "Ga", "Ga", "Ga", "Sc", "Sc", "Sc", "Ga", "Ga", "Ga", "Sc", "Sc", "Sc", "Ga", "Ga", "Ga", "Sc", "Sc", "Sc"], "cartesian_positions_angstrom": [[-5.938, 6.289, -14.373], [-2.272, 1.98, -14.38], [-8.014, 2.84, -14.376], [-6.886, -0.289, -14.161], [-4.732, 3.429, -14.159], [-2.981, 7.042, -14.086], [-6.379, 4.262, -12.385], [-0.75, 3.373, -12.38], [-5.728, 1.513, -12.343], [-7.471, -2.476, -12.092], [-3.138, 5.04, -12.091], [-3.009, -0.034, -11.827], [-4.596, 0.875, -10.451], [-1.571, 6.235, -10.454], [-4.592, 6.221, -10.414], [-1.532, 0.865, -10.413], [-6.141, 3.526, -10.407], [-7.665, 0.888, -10.408], [-3.068, 3.613, -10.369], [-6.202, -1.815, -10.372], [-4.676, -0.94, -9.803], [-3.066, 1.853, -9.801], [-7.708, 4.398, -9.784], [-1.511, 4.475, -9.784], [-4.628, 4.442, -9.761], [-7.7, -0.881, -9.761], [-6.141, 1.766, -9.732], [-3.048, 7.086, -9.701], [-3.075, 1.778, -7.891], [-4.616, -0.892, -7.892], [-7.698, 4.428, -7.873], [-1.531, 4.451, -7.873], [-4.621, 4.446, -7.864], [-6.149, 1.772, -7.86], [-7.7, -0.888, -7.863], [-3.078, 7.105, -7.832], [-3.086, 0.004, -7.247], [-6.162, 5.326, -7.244], [-1.542, 2.671, -7.244], [-4.607, 2.669, -7.24], [-6.154, -0.012, -7.241], [-3.076, 5.323, -7.232], [-9.226, 5.328, -7.232], [-7.695, 2.665, -7.23], [-6.154, -0.002, -5.347], [-7.69, 2.662, -5.339], [-3.082, 0.002, -5.349], [-4.615, 2.664, -5.347], [-6.156, 5.33, -5.347], [0.001, 0.0, -5.34], [-1.541, 2.665, -5.347], [-3.077, 5.326, -5.34], [-7.693, -0.888, -4.721], [-1.538, 4.439, -4.718], [-4.616, -0.889, -4.72], [-6.152, 1.775, -4.72], [-7.691, 4.44, -4.718], [-3.079, 7.106, -4.723], [-3.077, 1.777, -4.72], [-4.617, 4.441, -4.721], [-7.692, -0.888, -2.831], [-1.538, 4.441, -2.831], [-4.615, -0.888, -2.831], [-6.153, 1.776, -2.831], [-7.692, 4.441, -2.831], [-3.077, 7.105, -2.831], [-3.077, 1.776, -2.831], [-4.615, 4.441, -2.831], [-1.538, 0.888, -2.204], [-3.077, 3.553, -2.204], [-6.153, -1.776, -2.204], [-7.692, 0.888, -2.204], [-1.538, 6.217, -2.204], [-4.615, 6.217, -2.204], [-4.615, 0.888, -2.204], [-6.153, 3.553, -2.204], [-1.538, 0.888, -0.317], [-3.077, 3.553, -0.317], [-6.153, -1.776, -0.317], [-7.692, 0.888, -0.317], [-1.538, 6.217, -0.317], [-4.615, 6.217, -0.317], [-4.615, 0.888, -0.317], [-6.153, 3.553, -0.317], [-6.153, 0.0, 0.314], [-7.692, 2.664, 0.314], [-3.077, 0.0, 0.314], [-4.615, 2.664, 0.314], [-6.153, 5.329, 0.314], [0.0, 0.0, 0.314], [-1.538, 2.664, 0.314], [-3.077, 5.329, 0.314], [-6.153, 0.0, 2.206], [-7.692, 2.664, 2.206], [-3.077, 0.0, 2.206], [-4.615, 2.664, 2.206], [-6.153, 5.329, 2.206], [0.0, 0.0, 2.206], [-1.538, 2.664, 2.206], [-3.077, 5.329, 2.206], [-1.538, 0.888, 2.831], [-3.077, 3.553, 2.831], [-6.153, -1.776, 2.831], [-7.692, 0.888, 2.831], [-1.538, 6.217, 2.831], [-4.615, 6.217, 2.831], [-4.615, 0.888, 2.831], [-6.153, 3.553, 2.831], [-1.535, 0.889, 4.72], [-3.069, 3.556, 4.727], [-6.16, -1.778, 4.727], [-7.692, 0.889, 4.724], [-1.537, 6.21, 4.727], [-4.619, 6.22, 4.715], [-4.616, 0.896, 4.727], [-6.152, 3.551, 4.721], [-7.696, -0.882, 5.354], [-1.529, 4.436, 5.365], [-4.622, -0.884, 5.336], [-6.161, 1.777, 5.354], [-7.69, 4.432, 5.346], [-3.078, 7.103, 5.335], [-3.068, 1.78, 5.345], [-4.614, 4.444, 5.335], [-4.613, 4.445, 7.219], [-4.627, -0.879, 7.219], [-3.078, 7.103, 7.22], [-3.064, 1.782, 7.241], [-7.688, 4.429, 7.242], [-6.168, 1.777, 7.256], [-7.699, -0.873, 7.257], [-1.522, 4.433, 7.293], [-4.616, 2.661, 7.826], [-9.226, 5.335, 7.827], [-6.155, 5.341, 7.837], [-3.086, -0.002, 7.836], [-3.074, 5.329, 7.847], [-6.151, 0.0, 7.889], [-7.684, 2.673, 7.927], [-1.541, 2.656, 7.927], [-4.624, 2.654, 9.686], [-7.686, -2.649, 9.688], [-6.15, 5.346, 9.715], [-3.088, -0.009, 9.715], [-3.077, 5.33, 9.742], [-6.138, -0.008, 9.804], [-1.554, 2.654, 9.939], [-7.69, 2.683, 9.941], [-4.63, 4.43, 10.288], [-3.075, 7.125, 10.29], [-7.691, 4.548, 10.413], [-3.169, 1.722, 10.416], [-6.089, 1.758, 10.446], [-7.644, -0.932, 10.447], [-4.58, -0.906, 10.46], [-1.589, 4.47, 10.498], [-4.615, 3.978, 12.545], [-2.671, 7.332, 12.547], [-6.665, -2.01, 12.676], [-4.669, 1.452, 12.677], [-1.697, 2.186, 12.826], [-7.358, 3.047, 12.829], [-2.403, 4.937, 12.99], [-5.245, 6.583, 13.201], [-3.299, 0.774, 14.92], [-6.934, 5.136, 14.919], [-6.263, 0.063, 14.902], [-1.037, 4.155, 14.917], [-4.27, 3.61, 15.079], [-2.187, 7.21, 15.081], [-2.628, 5.062, 16.814], [-6.81, -1.954, 16.864], [-4.796, 1.539, 16.865], [-5.29, 6.607, 16.76], [-1.692, 2.155, 16.833], [-7.328, 3.051, 16.834], [-1.18, 4.235, 18.742], [-6.802, 5.133, 18.716], [-3.231, 0.664, 18.718], [-6.28, 0.068, 18.76], [-4.236, 3.626, 18.722], [-2.185, 7.178, 18.72], [-2.724, 5.119, 20.619], [-6.753, -2.019, 20.619], [-4.709, 1.52, 20.621], [-5.318, 6.621, 20.73], [-1.716, 2.22, 20.656], [-7.396, 3.039, 20.655]]}, "structure_relaxed_in_r2scan": {"lattice_angstrom": [[-1.538, 7.993, 0.0], [-7.692, -2.664, 0.0], [1.578, -2.683, 36.711]], "species": ["Sc", "Sc", "Sc", "Ga", "Ga", "Ga", "Ga", "Ga", "Sc", "Sc", "Sc", "Sc", "C", "C", "C", "C", "C", "C", "C", "C", "Si", "Si", "Si", "Si", "Si", "Si", "Si", "Si", "C", "C", "C", "C", "C", "C", "C", "C", "Si", "Si", "Si", "Si", "Si", "Si", "Si", "Si", "C", "C", "C", "C", "C", "C", "C", "C", "Si", "Si", "Si", "Si", "Si", "Si", "Si", "Si", "C", "C", "C", "C", "C", "C", "C", "C", "Si", "Si", "Si", "Si", "Si", "Si", "Si", "Si", "C", "C", "C", "C", "C", "C", "C", "C", "Si", "Si", "Si", "Si", "Si", "Si", "Si", "Si", "C", "C", "C", "C", "C", "C", "C", "C", "Si", "Si", "Si", "Si", "Si", "Si", "Si", "Si", "C", "C", "C", "C", "C", "C", "C", "C", "Si", "Si", "Si", "Si", "Si", "Si", "Si", "Si", "C", "C", "C", "C", "C", "C", "C", "C", "Si", "Si", "Si", "Si", "Si", "Si", "Si", "Si", "C", "C", "C", "C", "C", "C", "C", "C", "Si", "Si", "Si", "Si", "Si", "Si", "Si", "Si", "Si", "Si", "Ga", "Ga", "Sc", "Sc", "Ga", "Sc", "Ga", "Ga", "Sc", "Ga", "Sc", "Sc", "Ga", "Ga", "Ga", "Sc", "Sc", "Sc", "Ga", "Ga", "Ga", "Sc", "Sc", "Sc", "Ga", "Ga", "Ga", "Sc", "Sc", "Sc"], "cartesian_positions_angstrom": [[-5.954, 6.292, -14.336], [-2.279, 2.001, -14.34], [-8.007, 2.84, -14.394], [-6.942, -0.287, -14.134], [-4.767, 3.478, -14.129], [-3.025, 7.071, -14.052], [-6.495, 4.093, -12.389], [-0.65, 3.564, -12.39], [-5.67, 1.484, -12.367], [-7.484, -2.482, -12.068], [-3.133, 5.055, -12.067], [-3.02, -0.033, -11.781], [-4.587, 0.871, -10.425], [-1.572, 6.236, -10.451], [-4.59, 6.212, -10.424], [-1.522, 0.867, -10.423], [-6.144, 3.528, -10.4], [-7.666, 0.89, -10.402], [-3.063, 3.598, -10.379], [-6.187, -1.812, -10.38], [-4.668, -0.94, -9.792], [-3.06, 1.847, -9.792], [-7.701, 4.401, -9.779], [-1.509, 4.467, -9.779], [-4.63, 4.428, -9.764], [-7.688, -0.87, -9.764], [-6.144, 1.77, -9.73], [-3.043, 7.085, -9.704], [-3.07, 1.778, -7.888], [-4.614, -0.896, -7.889], [-7.697, 4.428, -7.872], [-1.53, 4.451, -7.872], [-4.619, 4.444, -7.868], [-6.147, 1.772, -7.859], [-7.696, -0.887, -7.868], [-3.078, 7.105, -7.837], [-3.083, 0.003, -7.248], [-6.158, 5.325, -7.244], [-1.538, 2.67, -7.245], [-4.606, 2.666, -7.242], [-6.151, -0.01, -7.242], [-3.075, 5.323, -7.234], [-9.225, 5.33, -7.233], [-7.691, 2.664, -7.23], [-6.152, -0.002, -5.347], [-7.689, 2.663, -5.339], [-3.08, 0.001, -5.349], [-4.613, 2.664, -5.347], [-6.155, 5.329, -5.347], [0.002, 0.0, -5.341], [-1.539, 2.665, -5.347], [-3.076, 5.326, -5.341], [-7.692, -0.888, -4.72], [-1.538, 4.44, -4.718], [-4.615, -0.889, -4.721], [-6.151, 1.775, -4.72], [-7.691, 4.44, -4.718], [-3.078, 7.105, -4.722], [-3.076, 1.776, -4.721], [-4.616, 4.44, -4.72], [-7.692, -0.888, -2.831], [-1.538, 4.441, -2.831], [-4.615, -0.888, -2.831], [-6.153, 1.776, -2.831], [-7.692, 4.441, -2.831], [-3.077, 7.105, -2.831], [-3.077, 1.776, -2.831], [-4.615, 4.441, -2.831], [-1.538, 0.888, -2.204], [-3.077, 3.553, -2.204], [-6.153, -1.776, -2.204], [-7.692, 0.888, -2.204], [-1.538, 6.217, -2.204], [-4.615, 6.217, -2.204], [-4.615, 0.888, -2.204], [-6.153, 3.553, -2.204], [-1.538, 0.888, -0.317], [-3.077, 3.553, -0.317], [-6.153, -1.776, -0.317], [-7.692, 0.888, -0.317], [-1.538, 6.217, -0.317], [-4.615, 6.217, -0.317], [-4.615, 0.888, -0.317], [-6.153, 3.553, -0.317], [-6.153, 0.0, 0.314], [-7.692, 2.664, 0.314], [-3.077, 0.0, 0.314], [-4.615, 2.664, 0.314], [-6.153, 5.329, 0.314], [0.0, 0.0, 0.314], [-1.538, 2.664, 0.314], [-3.077, 5.329, 0.314], [-6.153, 0.0, 2.206], [-7.692, 2.664, 2.206], [-3.077, 0.0, 2.206], [-4.615, 2.664, 2.206], [-6.153, 5.329, 2.206], [0.0, 0.0, 2.206], [-1.538, 2.664, 2.206], [-3.077, 5.329, 2.206], [-1.538, 0.888, 2.831], [-3.077, 3.553, 2.831], [-6.153, -1.776, 2.831], [-7.692, 0.888, 2.831], [-1.538, 6.217, 2.831], [-4.615, 6.217, 2.831], [-4.615, 0.888, 2.831], [-6.153, 3.553, 2.831], [-1.534, 0.888, 4.717], [-3.069, 3.555, 4.723], [-6.157, -1.78, 4.725], [-7.69, 0.887, 4.721], [-1.536, 6.21, 4.723], [-4.617, 6.219, 4.713], [-4.614, 0.893, 4.725], [-6.151, 3.549, 4.717], [-7.693, -0.884, 5.352], [-1.528, 4.435, 5.361], [-4.619, -0.886, 5.342], [-6.158, 1.775, 5.353], [-7.688, 4.43, 5.344], [-3.077, 7.103, 5.335], [-3.066, 1.779, 5.344], [-4.613, 4.443, 5.335], [-4.61, 4.441, 7.215], [-4.62, -0.885, 7.224], [-3.075, 7.102, 7.215], [-3.061, 1.778, 7.233], [-7.685, 4.427, 7.233], [-6.161, 1.772, 7.252], [-7.692, -0.88, 7.252], [-1.521, 4.431, 7.281], [-4.61, 2.657, 7.83], [-9.221, 5.328, 7.83], [-6.152, 5.334, 7.847], [-3.08, -0.003, 7.847], [-3.072, 5.326, 7.847], [-6.145, -0.004, 7.896], [-7.68, 2.67, 7.918], [-1.537, 2.652, 7.918], [-4.611, 2.65, 9.689], [-7.677, -2.66, 9.689], [-6.149, 5.332, 9.719], [-3.077, -0.005, 9.719], [-3.078, 5.33, 9.734], [-6.131, -0.012, 9.807], [-1.541, 2.654, 9.915], [-7.684, 2.673, 9.916], [-4.628, 4.424, 10.29], [-3.069, 7.125, 10.29], [-7.683, 4.532, 10.432], [-3.151, 1.724, 10.433], [-6.087, 1.757, 10.439], [-7.641, -0.935, 10.438], [-4.572, -0.912, 10.489], [-1.582, 4.466, 10.485], [-4.631, 3.989, 12.56], [-2.694, 7.343, 12.561], [-6.792, -1.891, 12.797], [-4.839, 1.497, 12.8], [-1.751, 2.159, 12.869], [-7.361, 3.098, 12.87], [-2.408, 4.941, 12.965], [-5.292, 6.607, 13.19], [-3.308, 0.76, 14.931], [-6.928, 5.147, 14.932], [-6.312, 0.09, 14.988], [-1.121, 4.199, 14.926], [-4.293, 3.604, 15.094], [-2.192, 7.242, 15.094], [-2.642, 5.076, 16.805], [-6.786, -1.966, 16.887], [-4.767, 1.529, 16.887], [-5.296, 6.609, 16.763], [-1.679, 2.152, 16.796], [-7.32, 3.04, 16.796], [-1.191, 4.238, 18.726], [-6.794, 5.124, 18.719], [-3.221, 0.655, 18.72], [-6.288, 0.077, 18.76], [-4.246, 3.649, 18.707], [-2.208, 7.179, 18.706], [-2.7, 5.11, 20.609], [-6.737, -2.04, 20.592], [-4.679, 1.523, 20.594], [-5.28, 6.6, 20.754], [-1.725, 2.238, 20.658], [-7.417, 3.036, 20.656]]}}], "notes_on_the_results": {"notes": ["the search could add or remove atoms at the chemical potentials given, as if from a reservoir, and the interface energy includes what that gained; had the two crystals been their only source, with pure elements left over, the same cells would give 1.84 J/m², or less if those elements reacted in turn"]}, "run_times": ["structure search with the learned potential PET-MAD, 4 runs (119 to 188 atoms): 679 to 1,100 s each on 16 vCPUs (AMD EPYC).", "r²SCAN relaxation in our DFT code, 4 runs (119 to 188 atoms): 143 to 298 s each on 16 vCPUs (AMD EPYC).", "r²SCAN single point in our DFT code (165 atoms): 527 s on 16 vCPUs (AMD EPYC).", "r²SCAN single point in our DFT code, 3 runs (119 to 188 atoms): 84 to 185 s each on 16 vCPUs (AMD EPYC)."]}